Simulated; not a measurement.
{"formula": "Hf2TiNi3PdAs4", "space_group": "Pm", "property": "band gap", "method": {"name": "HSE06, without phonons or spin–orbit coupling, but for the values that name the coupling", "program": "dft", "known_error": "In our tests HSE06 closed several narrow gaps, of up to 0.3 eV, and an optical one of 0.75 eV. A zero can also be false where the real crystal has a lower symmetry."}, "structure": {"cell": {"a": 6.438, "b": 3.779, "c": 7.186, "beta": 90.76}, "sites": [["Hf", "1a", 0, 0, 0], ["Hf", "1a", 0.4945, 0, 0.8528], ["Ti", "1b", 0.557, 0.5, 0.4761], ["Ni", "1a", 0.4183, 0, 0.225], ["Ni", "1a", 0.8826, 0, 0.6163], ["Ni", "1b", 0.6644, 0.5, 0.1098], ["Pd", "1b", 0.1766, 0.5, 0.7262], ["As", "1a", 0.2741, 0, 0.519], ["As", "1a", 0.7867, 0, 0.3031], ["As", "1b", 0.2844, 0.5, 0.0778], ["As", "1b", 0.7814, 0.5, 0.789]], "relaxed_in": "r²SCAN", "starting_structure": "a calculated one from the Open Quantum Materials Database"}, "values": {"band_gap_eV": 0.0, "band_gap_with_spin_orbit_eV": 0.0}, "ground_state": {"method": "r²SCAN", "program": "dft", "energy_above_hull_meV_per_atom": 33, "band_gap_eV": 0.0, "band_gap_with_spin_orbit_eV": 0.0, "magnetic_order": "none"}, "notes_on_the_results": {"notes": ["The valence and conduction bands overlap, by at least 0.33 eV.", "When HSE06 is made self-consistent with spin–orbit coupling, any gap is still under 0.05 eV."]}, "run_times": {"this_property": ["HSE06 single point with band energies (11 atoms, 105 k-points, bands at 15 k-points): 53 s on 16 vCPUs (Intel Xeon).", "HSE06+SOC single point with band energies (11 atoms, 105 k-points, bands at 5 k-points): 9.2 min on 32 vCPUs (Intel Xeon).", "Together these used 5.1 vCPU-hours."]}}